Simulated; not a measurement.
{"compound": "Sr2(C9H19N4)4", "formula": "C36H76N16Sr2", "g_per_mol": 908.4, "ligands_with_charges_guessed_from_their_bond_lengths": {"C9H19N4": "CC(=CC(C)=NN(C)C)[N-]N(C)C, bound 2 by 2 N, 2 by 3 C and 3 N to 2 metal atoms"}, "crystal": "The start is a measured structure (at 100 K, Sedai et al., 2009, doi:10.1021/om8006739; COD 4068301). As it's used here, it's in P2_1/c and is made of molecules, with 2 C36H76N16Sr2 in a primitive cell.", "method": "Plane-wave PAW DFT in VASP 6.6.1, at 520 eV, without spin–orbit coupling. rev-vdW-DF2 relaxed the crystal, with its cell and in its starting symmetry unless a mode at Γ proved clearly unstable, and the free molecule. r²SCAN-D4, r²SCAN+rVV10 and, in all but the dearest crystals, PBE0-D4 are single points on those structures. The compound is taken to stay this crystal and to evaporate whole: melting, other crystal forms, the loss of a ligand and decomposition weren't calculated, so a value doesn't show that it can be sublimed. Each molecule is in a cube that keeps it over 9 Å from its images, with a dipole correction. The crystal's k-mesh is 2×2×1 for its energies, in a primitive cell of 9.3×14.1×17.6 Å, and repeats over at least 10.5 Å for its relaxation. PBE0's exact exchange is cut off at 7 Å in both phases. No other size of molecule was tried in the vapour. Its vibrations weren't calculated, so it has no vapour pressure, and the crystal's stability is untested.", "known_errors": ["In a check against measurements, rev-vdW-DF2 met our marks for enthalpies and temperatures, but missed our mark for changes between like compounds. They're mostly halides, carbonyls, cyclopentadienyls and β-diketonates, with no amide or alkoxide. Some vibrations, single points and gases' shapes were redone after its first scores.", "On 69 measured crystals the enthalpy's mean error was 13% in rev-vdW-DF2, 13% in r²SCAN-D4, 19% in r²SCAN+rVV10 and 11% in PBE0-D4, with biases of +8%, +3%, +17% and +3%. Part of that is the measurements', as two of one compound differ by 13% on average, in the 39 that have several. In rev-vdW-DF2 the change between 92 like pairs was off by 14 kJ/mol (81% of its mean size), with the right sign in 40 of the 53 changes of 10 kJ/mol or more.", "On 29, the kelvins at which a measured pressure is reached were off by 8%, 12%, 8% and 12%, in that order of methods, and the pressures by a mean 1.0, 1.6, 1.0 and 1.7 powers of ten. For the 16 metal-organics, hypothetical packings included, log10 of the calculated pressure over the measured one averaged +1.2, +1.9, +0.1 and +2.4, and 9 M(acac)3's entropies of sublimation were 12 to 20% too high, which r²SCAN+rVV10's high enthalpies offset.", "Hypothetical packings were off by 24% in 25 enthalpies and 15% in 6 temperatures, in rev-vdW-DF2. The worst temperature, ZrBr4's, was off by -44%.", "A second DFT program, our DFT code, repeated 44 early crystals' static energies on the same structures. It differed by a mean 1.5% in r²SCAN+rVV10, but was always lower in rev-vdW-DF2: by 4 to 7% for compounds with carbon, and by up to 18% for halides.", "In small crystals, 680 eV (six tested) or finer grids (five) moved the static energies by 0.6% at most. Another 3 Å on the least vacuum and the mesh's least repeat (eleven) moved them by up to 0.3%, or 2% in SbI3. A larger cell for the vibrations moved six crystals' entropies by up to 1.6%, and their lowest optical modes by up to 7%, but in 39 whose first cell had forces of over 0.04 eV/Å it moved the entropy by up to 6%, and in 17 of those a low mode by 10 to 58%. ", "For a random 30 early molecules of over 35 atoms, a longer search of the gas's shapes, from another seed, gained at most 0.6 kJ/mol (0.3% of the static energy). "], "spin": {"net_unpaired_electrons": "0", "about": "No other spin of the crystal's own molecule was calculated. The monomer's spin was chosen separately."}, "sublimation": [{"change": "Sr2(C9H19N4)4, crystal → Sr2(C9H19N4)4, gas", "static_energy_kJ_per_mol": {"rev-vdW-DF2": 237.5, "r²SCAN-D4": 209.2, "r²SCAN+rVV10": 250.4, "PBE0-D4": 190.0, "range": "60.4 kJ/mol, 27% of their mean size"}, "enthalpy_at_298_K_kJ_per_mol_guessed_as_2RT_less": {"rev-vdW-DF2": 232.5, "r²SCAN-D4": 204.3, "r²SCAN+rVV10": 245.4, "PBE0-D4": 185.1, "range": "60.3 kJ/mol, 28% of their mean size"}}, {"change": "1/2 Sr2(C9H19N4)4, crystal → SrC18H38N8 (the monomer), gas", "static_energy_kJ_per_mol": {"rev-vdW-DF2": 162.9, "r²SCAN-D4": 153.3, "r²SCAN+rVV10": 176.7, "PBE0-D4": 141.7, "range": "35.0 kJ/mol, 22% of their mean size"}, "enthalpy_at_298_K_kJ_per_mol_guessed_as_2RT_less": {"rev-vdW-DF2": 157.9, "r²SCAN-D4": 148.4, "r²SCAN+rVV10": 171.7, "PBE0-D4": 136.8, "range": "34.9 kJ/mol, 23% of their mean size"}}], "parts_of_the_first_static_energy_kJ_per_mol": {"parting_the_rigid_molecules_in_rev-vdW-DF2": 255.8, "their_relaxing_in_the_gas_in_rev-vdW-DF2": -18.3, "the_D4_term_of_r²SCAN-D4": 144.0, "the_D4_term_of_PBE0-D4": 222.6}, "in_rev-vdW-DF2": {"mean_bonds_Å": {"measured": {"Sr–N": 2.633, "Sr–C": 3.088}, "relaxed_crystal": {"Sr–N": 2.636, "Sr–C": 3.137}, "gas": {"Sr–N": 2.631, "Sr–C": 3.131}}, "crystal": {"density_g_per_cm3": 1.309, "short_contacts_between_molecules_Å": {"N···H": 2.57, "C···H": 2.72, "H···H": 2.2}, "space_group": "P2_1/c", "hall_symbol": "-P 2ybc", "cell_Å_and_degrees": [9.341, 14.077, 19.14, 90.0, 113.69, 90.0], "fractional_sites": "Sr 0.8715 0.3447 0.4176; N 0.7743 0.1768 0.5347; N 0.9619 0.2032 0.2798; N 0.4637 0.3167 0.2734; N 0.8716 0.1969 0.4941; N 0.9718 0.2136 0.3567; N 0.6013 0.3739 0.3125; N 0.7910 0.5184 0.4328; N 0.1869 0.4177 0.5041; C 0.1131 0.1497 0.4845; C 0.0072 0.1498 0.5208; C 0.0945 0.1683 0.4086; C 0.0590 0.0922 0.5936; C 0.2238 0.1309 0.3875; C 0.6820 0.0908 0.5051; C 0.6753 0.2584 0.5294; C 0.8807 0.1147 0.2467; C 0.8770 0.2841 0.2346; C 0.5005 0.2195 0.3011; C 0.3358 0.3550 0.2906; C 0.5343 0.4414 0.1833; C 0.8574 0.6577 0.3697; C 0.3254 0.3561 0.5233; C 0.1785 0.4780 0.4400; C 0.7437 0.5106 0.2991; C 0.6275 0.4387 0.2687; C 0.7962 0.5584 0.3705; H 0.2268 0.1191 0.5199; H 0.0087 0.1207 0.6322; H 0.1874 0.0920 0.6219; H 0.0208 0.0175 0.5810; H 0.1952 0.0596 0.3614; H 0.3330 0.1241 0.4387; H 0.2409 0.1776 0.3455; H 0.7604 0.0301 0.5118; H 0.6110 0.0766 0.5381; H 0.6032 0.0971 0.4438; H 0.7486 0.3202 0.5570; H 0.6011 0.2426 0.5605; H 0.5974 0.2780 0.4698; H 0.9453 0.0533 0.2802; H 0.7599 0.1130 0.2448; H 0.8734 0.1075 0.1881; H 0.9370 0.3506 0.2609; H 0.7544 0.2875 0.2298; H 0.8745 0.2798 0.1767; H 0.3992 0.1734 0.2713; H 0.5323 0.2138 0.3634; H 0.5998 0.1932 0.2894; H 0.3093 0.4280 0.2686; H 0.3667 0.3565 0.3532; H 0.2307 0.3106 0.2629; H 0.4966 0.3698 0.1602; H 0.6035 0.4752 0.1553; H 0.4276 0.4846 0.1693; H 0.7636 0.7114 0.3550; H 0.9052 0.6630 0.3258; H 0.9477 0.6793 0.4250; H 0.4327 0.4004 0.5423; H 0.3345 0.3055 0.5684; H 0.3140 0.3153 0.4723; H 0.1587 0.4329 0.3897; H 0.2889 0.5180 0.4537; H 0.0810 0.5283 0.4258; H 0.7704 0.5484 0.2560"}, "gas": {"Sr2(C9H19N4)4": {"search": "The learned potential OrbMol-v2 relaxed 56 shaken starts, with any groups turned, and no other isomer tried. DFT relaxed the shape that it has in the crystal's start, and the potential's lowest. They ended within 0.3 kJ/mol.", "ligand_atoms_at_bonding_distance": "Sr has 3 C and 5 N (×2)", "dipole_D": 0.0, "structure_Å": "Sr -2.588 -0.080 -0.538; Sr 2.588 0.080 0.538; N -4.396 0.883 2.378; N -4.541 -2.493 -2.404; N 4.396 -0.883 -2.378; N 4.541 2.493 2.404; N -4.640 2.178 -2.616; N 4.640 -2.178 2.616; N -4.167 -0.210 1.458; N -4.155 -2.047 -1.072; N 4.167 0.210 -1.458; N 4.155 2.047 1.072; N -3.381 1.564 -2.313; N 3.381 -1.564 2.313; N -0.546 1.418 -1.143; N 0.546 -1.418 1.143; N -0.583 -1.938 0.394; N 0.583 1.938 -0.394; C -4.522 -2.616 1.263; C 4.522 2.616 -1.263; C -4.449 -1.406 1.992; C -4.557 -2.896 -0.125; C 4.449 1.406 -1.992; C 4.557 2.896 0.125; C -4.724 -1.530 3.478; C -5.104 -4.259 -0.504; C 4.724 1.530 -3.478; C 5.104 4.259 0.504; C -5.793 1.314 2.329; C -3.496 1.973 2.048; C -5.546 -1.569 -2.923; C -3.365 -2.551 -3.256; C 5.793 -1.314 -2.329; C 3.496 -1.973 -2.048; C 5.546 1.569 2.923; C 3.365 2.551 3.256; C -5.490 2.105 -1.440; C -4.447 3.572 -3.017; C 5.490 -2.105 1.440; C 4.447 -3.572 3.017; C -3.331 1.109 -4.756; C 3.331 -1.109 4.756; C 1.090 0.884 -2.968; C -1.090 -0.884 2.968; C -1.020 -3.242 0.934; C -0.084 -2.167 -0.968; C 1.020 3.242 -0.934; C 0.084 2.167 0.968; C -1.346 0.717 -3.312; C 1.346 -0.717 3.312; C -2.700 1.151 -3.381; C 2.700 -1.151 3.381; C -0.306 1.034 -2.398; C 0.306 -1.034 2.398; H -4.731 -3.484 1.889; H 4.731 3.484 -1.889; H -4.083 -0.844 4.048; H -4.565 -2.566 3.807; H -5.766 -1.264 3.725; H -5.178 -4.900 0.384; H -4.481 -4.746 -1.267; H -6.109 -4.164 -0.944; H 5.766 1.264 -3.725; H 4.083 0.844 -4.048; H 4.565 2.566 -3.807; H 6.109 4.164 0.944; H 5.178 4.900 -0.384; H 4.481 4.746 1.267; H -6.452 0.474 2.586; H -5.946 2.114 3.070; H -6.089 1.691 1.328; H -2.456 1.654 2.212; H -3.695 2.825 2.716; H -3.604 2.339 1.000; H -6.427 -1.588 -2.264; H -5.183 -0.521 -2.990; H -5.853 -1.901 -3.928; H -2.684 -3.335 -2.888; H -2.802 -1.590 -3.308; H -3.674 -2.819 -4.278; H 6.452 -0.474 -2.586; H 5.946 -2.114 -3.070; H 6.089 -1.691 -1.328; H 2.456 -1.654 -2.212; H 3.695 -2.825 -2.716; H 3.604 -2.339 -1.000; H 6.427 1.588 2.264; H 5.183 0.521 2.990; H 5.853 1.901 3.928; H 2.802 1.590 3.308; H 3.674 2.819 4.278; H 2.684 3.335 2.888; H -6.489 2.491 -1.693; H -5.087 2.705 -0.594; H -5.591 1.059 -1.113; H -5.428 4.017 -3.241; H -3.825 3.631 -3.919; H -3.957 4.163 -2.212; H 5.087 -2.705 0.594; H 5.591 -1.059 1.113; H 6.489 -2.491 1.693; H 3.957 -4.163 2.212; H 5.428 -4.017 3.241; H 3.825 -3.631 3.919; H -4.421 0.996 -4.681; H -2.898 0.283 -5.339; H -3.130 2.038 -5.316; H 4.421 -0.996 4.681; H 2.898 -0.283 5.339; H 3.130 -2.038 5.316; H 1.127 0.004 -3.629; H 1.869 0.785 -2.201; H 1.360 1.754 -3.589; H -1.360 -1.754 3.589; H -1.127 -0.004 3.629; H -1.869 -0.785 2.201; H -0.159 -3.939 0.991; H -1.460 -3.126 1.930; H -1.795 -3.655 0.273; H -0.898 -2.569 -1.591; H 0.758 -2.888 -0.972; H 0.254 -1.215 -1.403; H 0.159 3.939 -0.991; H 1.460 3.126 -1.930; H 1.795 3.655 -0.273; H 0.898 2.569 1.591; H -0.758 2.888 0.972; H -0.254 1.215 1.403; H -0.984 0.276 -4.244; H 0.984 -0.276 4.244"}, "SrC18H38N8 (the monomer)": {"search": "The learned potential OrbMol-v2 relaxed 88 shaken starts, with its groups turned and its ligands swung about the metal. DFT relaxed the shape that it has in the crystal's start, and the potential's lowest. They ended within 0.3 kJ/mol.", "net_unpaired_electrons": 0, "ligand_atoms_at_bonding_distance": "Sr has 6 C and 4 N", "dipole_D": 1.26, "structure_Å": "Sr -0.087 0.043 -0.006; N -2.603 -0.786 -2.499; N 2.365 1.946 -1.890; N -1.207 2.672 2.245; N -0.323 -2.957 2.026; N -1.234 -0.619 -2.108; N 1.449 0.850 -1.790; N -0.476 1.465 1.993; N 0.006 -1.570 1.887; C 1.021 -1.439 -2.453; C -0.394 -1.554 -2.560; C 1.875 -0.306 -2.299; C -0.917 -2.817 -3.208; C 3.311 -0.483 -2.740; C -2.820 -0.195 -3.821; C -3.431 -0.125 -1.503; C 2.219 2.600 -3.192; C 2.060 2.875 -0.811; C -2.122 2.874 1.132; C -1.947 2.555 3.503; C -1.068 -3.170 3.268; C -1.127 -3.337 0.873; C 1.338 2.609 3.236; C 2.079 -2.185 3.100; C 1.492 0.195 2.620; C 0.721 1.392 2.582; C 1.123 -1.178 2.499; H 1.554 -2.348 -2.741; H -1.086 -2.671 -4.288; H -1.883 -3.106 -2.768; H -0.186 -3.630 -3.101; H 3.979 0.144 -2.134; H 3.443 -0.179 -3.792; H 3.602 -1.540 -2.668; H -2.192 -0.701 -4.566; H -3.875 -0.328 -4.105; H -2.571 0.889 -3.831; H -3.297 -0.614 -0.524; H -4.489 -0.215 -1.787; H -3.184 0.958 -1.402; H 2.922 3.444 -3.250; H 2.457 1.892 -3.997; H 1.184 2.975 -3.349; H 1.009 3.247 -0.858; H 2.737 3.739 -0.872; H 2.218 2.379 0.160; H -2.716 3.782 1.307; H -2.821 2.015 1.002; H -1.549 3.013 0.201; H -1.249 2.404 4.336; H -2.658 1.700 3.482; H -2.506 3.486 3.679; H -2.003 -2.569 3.294; H -0.450 -2.886 4.131; H -1.321 -4.237 3.357; H -0.536 -3.212 -0.047; H -1.411 -4.395 0.961; H -2.058 -2.728 0.788; H 1.006 2.711 4.283; H 1.034 3.526 2.712; H 2.433 2.517 3.251; H 1.805 -2.419 4.142; H 3.099 -1.778 3.115; H 2.048 -3.128 2.536; H 2.501 0.341 3.011"}}}, "run_times": ["r²SCAN single point on a molecule, to choose its spin, in VASP (130 atoms): 220 s on 32 vCPUs (AMD EPYC).", "rev-vdW-DF2 relaxation of a crystal and its cell in VASP (260 atoms): 2,199 s on 32 vCPUs (AMD EPYC).", "single points on a crystal, up to r²SCAN+rVV10, in VASP (260 atoms): 808 s on 32 vCPUs (AMD EPYC).", "single points on a crystal, up to PBE0, in VASP (260 atoms): 4,969 s on 32 vCPUs (Intel Xeon).", "rev-vdW-DF2 single point on a molecule in its crystal's shape, in VASP (130 atoms): 465 s on 32 vCPUs (Intel Xeon).", "a search of a molecule's shapes, with the learned potential OrbMol-v2, 4 runs (65 to 130 atoms): 247 to 1,568 s each on 8 vCPUs (AMD EPYC, Intel Xeon).", "rev-vdW-DF2 relaxation of a molecule in VASP, 2 runs (130 atoms): 6,066 to 15,817 s each on 32 vCPUs (AMD EPYC, Intel Xeon).", "single points on a molecule, up to r²SCAN+rVV10, in VASP (130 atoms): 1,450 s on 32 vCPUs (AMD EPYC).", "single points on a molecule, up to PBE0, in VASP (130 atoms): 2,066 s on 32 vCPUs (Intel Xeon).", "r²SCAN single point on a molecule, to choose its spin, in VASP (65 atoms): 167 s on 16 vCPUs (AMD EPYC).", "rev-vdW-DF2 relaxation of a molecule in VASP, 2 runs (65 atoms): 1,877 to 3,268 s each on 16 vCPUs (AMD EPYC, Intel Xeon).", "single points on a molecule, up to r²SCAN+rVV10, in VASP (65 atoms): 561 s on 16 vCPUs (AMD EPYC).", "single points on a molecule, up to PBE0, in VASP (65 atoms): 420 s on 16 vCPUs (Intel Xeon)."]}